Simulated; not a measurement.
{"film": "amorphous In–Ga–Zn oxide (In:Ga:Zn = 2:1:1)", "defect": "an oxygen vacancy", "method": "Plane-wave PAW DFT in VASP 6.6.1, with the potentials In_d, Ga_d_GW, Zn, O and H, at 450 eV, in a periodic amorphous cell of about 72 metal atoms, made self-consistent at the one k-point (¼, ¼, ¼). Each run begins with a rough one in PBEsol, which in a charged cell gives a BRMIX warning, as it starts from neutral atoms. Every run is a single point at a structure that r²SCAN relaxed in our DFT code, in a cell that a learned potential had quenched. A defect's structure is a minimum from a search about one site. It needn't be the lowest there, nor its charge the stable one. The cell has one defect for about 100 O, and a uniform background cancels any charge. Its O are matched to the perfect film's by the least movement, which also names any vacant site, and a distance from the defect is from the nearest of that site and its H. r²SCAN and LAK are meta-GGAs, and HSE06 is a screened hybrid. A hyperfine coupling, as ESR or ENDOR sees it, is between the cell's one unpaired electron and a nucleus, with the atoms at rest, scalar relativity and no spin–orbit coupling. It has an isotropic (Fermi contact) part and a dipolar one, and its principal values include both. The core's polarisation is included for O, and left out for the metals. The nuclear g-factors are 5.586 for ¹H, −0.758 for ¹⁷O, 1.231 for ¹¹⁵In, 1.344 for ⁶⁹Ga and 0.350 for ⁶⁷Zn, from PySCF's table. An atom's spin is that within its own sphere, so the atoms' spins add up to less than one, and H's small sphere holds only about 37% of a neutral H atom's. The spread is the share of the atoms over which the spin lies, by the participation ratio of their spins' sizes. The pattern's standard deviation is that in field of all the ESR lines together, resolved splittings included, from the couplings of all the cell's In, Ga and H, taken as those isotopes, over all directions, at a g of 2 and in a much greater field. It isn't one line's width, and where one nucleus gives most of it, ESR may see separate lines. In, Ga and Zn count as bonded to O within 2.65, 2.35 and 2.5 Å, and to H within 2.45, 2.2 and 2.25, and H to O within 1.3.", "film's_making": "The film is modelled by 8 cubic, periodic and stoichiometric cells of 171 atoms, with no surface and no hydrogen of their own. A learned potential cooled each from a melt, at 10 K/ps from 1,900 to 700 K, at no pressure. r²SCAN relaxed the cells to zero pressure, though a cube keeps a shear stress of about 1 GPa, and aged them: it put a vacancy (neutral, and +2) or a proton at each O, or a hydride beside each metal atom, relaxed, undid that and relaxed again, and kept any form that was over 0.04 eV lower with no O–O or metal–metal bond. A wider search can still find lower ones. A sputtered or ALD film isn't made so, and its structure may differ.", "known_errors": "Such a form is almost never the stable one, and many sites have none. Of about 2,100, 99% lay over the mean of the two neighbouring charges in HSE06, and a neutral H atom by 1.7 to 3.2 eV. In eight small radicals in r²SCAN, each element's largest principal values were on average within 3% of those of PySCF with all electrons. In another, whose spin lies in a p orbital of O, r²SCAN's isotropic part there was 50% too large, and HSE06's 4%. At a Zn with spin in its d shell, the core's term that is left out can exceed the isotropic coupling. In six defects' cells in r²SCAN, four k-points moved the largest isotropic coupling by at most 3%, though in three the gap closed, so a larger cell, which wasn't tried, might not hold the electron so. LAK's and HSE06's values are at r²SCAN's structure, and would differ at their own. No second code has repeated a film.", "lab_check": "Against the largest principal values at ten nuclei, of interstitial Zn in ZnSe, H in CaF₂, muonium in MgO and the radicals ZnH, GaO and InO, HSE06's median miss was 5%, with eight within 30%, which passes our bars of 15% and three quarters. r²SCAN's was 5%, and LAK's 6%. But the only Ga and In among them, in GaO and InO, were 46 and 68% too small in HSE06, 30 and 44% in r²SCAN, and 10 and 12% in LAK. We found no measured coupling of a vacancy, or in a film.", "series": "Hyperfine couplings: oxygen vacancies in amorphous In–Ga–Zn oxide (In:Ga:Zn = 2:1:1)", "cell": {"name": "cell 1, site 106", "atoms_with_no_defect": "In36 Ga18 Zn18 O99", "side_Å": 13.07, "film's_density_g/cm³": 6.1}, "charge": "+1", "metals_about_the_vacant_site_in_the_perfect_film": "In4", "atoms_within_4_Å_of_the_defect_or_described_below,_by_their_numbers_in_this_cell,_xyz_in_Å": "the vacant site: 0.00 0.00 0.00; In 29: 0.32 1.89 0.08; In 5: -2.21 -0.73 0.17; In 23: 1.06 -1.81 1.34; O 93: 1.89 -1.55 -0.75; In 7: 1.24 -0.42 -2.31; O 151: -1.10 -1.95 1.63; O 157: 1.78 1.55 -1.69; O 111: -1.52 -2.19 -1.19; O 102: -2.68 0.56 -1.50; O 83: -0.84 2.78 -1.37; O 97: -0.70 2.60 1.78; O 104: -0.60 -0.34 -3.29; In 30: -1.42 1.56 -2.90; O 130: 2.06 2.89 0.66; O 115: 0.58 -0.93 3.46; O 86: 3.11 -1.65 1.52; Zn 65: -1.35 -1.19 3.45; Ga 41: 3.78 -1.01 -0.22; O 110: -3.77 0.42 1.04; O 161: 0.96 -3.80 0.57; Zn 56: -2.04 -1.67 -3.00; In 11: 1.71 3.17 -3.29", "electrons": "one more than O²⁻, OH⁻, H⁻ and H₂ need", "spin's_spread": {"r²SCAN": 0.057, "LAK": 0.054, "HSE06": 0.047}, "atom_with_the_most_spin_in_its_sphere": {"r²SCAN": "In 29", "LAK": "In 29", "HSE06": "In 29"}, "nuclei,_which_are_any_H_and_the_atoms_with_the_most_spin_or_contact_density": [{"nucleus": "¹¹⁵In of atom 29", "neighbours": "O at 2.06, 2.09, 2.11 and 2.32 Å; nearest metal Ga at 3.13 Å", "from_the_defect_Å": 1.92, "in_the_perfect_film": "O at 2.06, 2.07, 2.10, 2.10 and 2.31 Å; nearest metal Ga at 3.11 Å", "moved_from_there_Å": 0.18, "spin_in_s,_p_and_d": {"r²SCAN": "0.077 0.074 0.006", "LAK": "0.083 0.082 0.003", "HSE06": "0.089 0.074 0.007"}, "isotropic_coupling_MHz": {"r²SCAN": 2329, "LAK": 2352, "HSE06": 2478}, "principal_values_MHz": {"r²SCAN": [2251, 2252, 2483], "LAK": [2267, 2270, 2519], "HSE06": [2395, 2397, 2642]}}, {"nucleus": "¹⁷O of atom 97", "neighbours_(and_how_many_O_each_metal_has)": "Ga at 1.84 Å (4 O), In at 2.11 Å (4 O), In at 2.18 Å (5 O)", "from_the_defect_Å": 3.23, "in_the_perfect_film": "Ga at 1.84 Å (4 O), In at 2.10 Å (5 O), In at 2.17 Å (5 O)", "moved_from_there_Å": 0.05, "spin_in_s,_p_and_d": {"r²SCAN": "0.005 0.046 0.000", "LAK": "0.006 0.051 0.000", "HSE06": "0.006 0.044 0.000"}, "isotropic_coupling_MHz": {"r²SCAN": -47.7, "LAK": -50.3, "HSE06": -49.3}, "principal_values_MHz": {"r²SCAN": [-38.7, -38.9, -65.5], "LAK": [-41.1, -41.2, -68.4], "HSE06": [-40.4, -40.7, -66.8]}}, {"nucleus": "¹⁷O of atom 157", "neighbours_(and_how_many_O_each_metal_has)": "Ga at 2.02 Å (6 O), In at 2.14 Å (4 O), In at 2.27 Å (5 O), In at 2.32 Å (4 O)", "from_the_defect_Å": 2.91, "in_the_perfect_film": "Ga at 2.02 Å (6 O), In at 2.15 Å (5 O), In at 2.21 Å (5 O), In at 2.31 Å (5 O)", "moved_from_there_Å": 0.09, "spin_in_s,_p_and_d": {"r²SCAN": "0.004 0.043 0.000", "LAK": "0.004 0.045 0.000", "HSE06": "0.005 0.043 0.000"}, "isotropic_coupling_MHz": {"r²SCAN": -37.4, "LAK": -38.5, "HSE06": -39.4}, "principal_values_MHz": {"r²SCAN": [-28.8, -29.1, -54.3], "LAK": [-30.2, -30.3, -55.0], "HSE06": [-30.5, -30.8, -56.9]}}, {"nucleus": "¹¹⁵In of atom 5", "neighbours": "O at 2.11, 2.13, 2.15, 2.20 and 2.34 Å; nearest metal Ga at 2.96 Å", "from_the_defect_Å": 2.34, "in_the_perfect_film": "O at 2.11, 2.14, 2.17, 2.18, 2.25 and 2.53 Å; nearest metal Ga at 3.03 Å", "moved_from_there_Å": 0.17, "spin_in_s,_p_and_d": {"r²SCAN": "0.011 0.014 0.006", "LAK": "0.008 0.013 0.006", "HSE06": "0.013 0.014 0.006"}, "isotropic_coupling_MHz": {"r²SCAN": 320, "LAK": 234, "HSE06": 343}, "principal_values_MHz": {"r²SCAN": [300, 303, 358], "LAK": [212, 215, 274], "HSE06": [322, 324, 384]}}, {"nucleus": "¹¹⁵In of atom 23", "neighbours": "O at 2.06, 2.13, 2.19, 2.26 and 2.34 Å; nearest metal In at 3.04 Å", "from_the_defect_Å": 2.49, "in_the_perfect_film": "O at 2.07, 2.15, 2.19, 2.23, 2.35 and 2.51 Å; nearest metal In at 3.12 Å", "moved_from_there_Å": 0.31, "spin_in_s,_p_and_d": {"r²SCAN": "0.006 0.005 0.003", "LAK": "0.004 0.004 0.003", "HSE06": "0.006 0.005 0.003"}, "isotropic_coupling_MHz": {"r²SCAN": 171, "LAK": 111, "HSE06": 172}, "principal_values_MHz": {"r²SCAN": [163, 164, 187], "LAK": [102, 103, 127], "HSE06": [163, 164, 190]}}, {"nucleus": "¹¹⁵In of atom 11", "neighbours": "O at 2.11, 2.13, 2.14, 2.21 and 2.27 Å; nearest metal Ga at 3.29 Å", "from_the_defect_Å": 4.88, "in_the_perfect_film": "O at 2.10, 2.13, 2.15, 2.21 and 2.23 Å; nearest metal Ga at 3.27 Å", "moved_from_there_Å": 0.02, "spin_in_s,_p_and_d": {"r²SCAN": "0.002 0.001 0.001", "LAK": "0.002 0.001 0.001", "HSE06": "0.002 0.001 0.000"}, "isotropic_coupling_MHz": {"r²SCAN": 75.5, "LAK": 58.6, "HSE06": 67.6}, "principal_values_MHz": {"r²SCAN": [73.8, 74.0, 78.8], "LAK": [56.7, 56.9, 62.0], "HSE06": [65.9, 66.0, 71.0]}}], "ESR_pattern's_standard_deviation_mT": {"whole": {"r²SCAN": 242.4, "LAK": 243.3, "HSE06": 257.8}, "without_the_nucleus_that_adds_most": {"r²SCAN": 39.2, "LAK": 28.2, "HSE06": 41.0}}, "run_times": ["r²SCAN single point with spin, and hyperfine couplings, in VASP (170 atoms): 2,304 s on 16 vCPUs (AMD EPYC).", "LAK single point with spin, and hyperfine couplings, in VASP (170 atoms): 2,403 s on 16 vCPUs (AMD EPYC).", "HSE06 single point with spin, and hyperfine couplings, in VASP (170 atoms): 3,386 s on 32 vCPUs (AMD EPYC)."]}